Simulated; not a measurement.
{"formula": "Sr2SmSbO6", "space_group": "P2_1/c", "property": "point defect", "of": {"defect": "interstitial H"}, "method": {"name": "r²SCAN supercell at one k-point, searched from several starting structures in PBEsol, corrected for its size, and set against HSE06's band edges", "program": "VASP 6.6.1, with our DFT code for the band edges and the permittivity, and pydefect 0.10.1 for the correction", "known_error": "Hydrogen's levels were 0.07 eV from measured ones on average in eight semiconductors, though in wide gaps it came out deep where a shallow state is also seen; formation energies were 0.5 eV off for Schottky and Frenkel pairs, nearly all in halides, and a like calculation of neutral oxygen vacancies was 0.8 eV off."}, "notes": ["Charges from +1 to −1 were calculated, in a supercell of 80 atoms whose images lie 11.7 Å apart. There, at one mean-value k-point, away from Γ, VASP relaxed eleven defect structures with PBEsol, and then, with r²SCAN, the best at each charge that the defect held. A relaxation stops, often at its first step in the second functional, once it is predicted to gain under 4 meV more in the first or 8 meV in the second, and that gain is counted. One that runs out of steps may have up to 50 meV left. The size correction (after Kumagai and Oba) uses a static permittivity of 15.8 to 18.6 by axis.", "Only its likeliest places were calculated, so a lower one may have been missed. Only the nearest neighbours are listed, so longer bonds may be left out. HSE06 often makes so wide a gap too narrow, by a few tenths of an eV or, in the widest, by over 2 eV, so levels may lie further from one edge or both than is given, and one just inside the true gap may be missed. The edges' error also passes into the formation energies of charged states, and of those with a shallow or localised carrier.", "The remaining notes are on the crystal's structure and ground state.", "Sm is calculated as trivalent, with its 4f electrons held in the core, so their moment and levels are left out. Its PAW file is pslibrary's, regenerated with an added f projector that was set by agreement with VASP.", "Sm's empty 4f level may really lie below the conduction band, and narrow the gap.", "The gap in r²SCAN is usually too narrow, unless a real 4f level lies inside it.", "The ground state's values with spin–orbit coupling are our DFT code's without it, plus the changes that VASP finds in r²SCAN, since our DFT code can't add it with our PAW files that hold 4f electrons in the core."], "caution": "Some of these results are doubtful; see the notes after them.", "structure": {"cell": {"a": 5.859, "b": 5.948, "c": 10.159, "beta": 124.89}, "sites": [["Sr", "4e", 0.2602, 0.0388, 0.7503], ["Sm", "2a", 0, 0, 0], ["Sb", "2d", 0.5, 0, 0.5], ["O", "4e", 0.1845, 0.0268, 0.2691], ["O", "4e", 0.2714, 0.6933, 0.0429], ["O", "4e", 0.3582, 0.2276, 0.0473]], "relaxed_in": "r²SCAN", "starting_structure": "a calculated one from the Materials Project"}, "values": {"host_band_gap_eV": 5.63, "stable_charges": [1, -1], "further_charges_may_be_stable": true, "transition_levels": [{"charges": "+1/-1", "above_valence_band_eV": 4.17, "below_conduction_band_eV": 1.46}], "formation_energy_with_fermi_level_at_valence_band_top_eV": {"+1": -1.83, "-1": 6.51}, "formation_energy_with_fermi_level_in_mid_gap_eV": 0.98, "growth_for_these_energies": {"favours_the_defect": "most", "chemical_potentials_from_elements_at_0_K_eV": {"H": -0.71}, "in_equilibrium_with": ["H₂ gas at 1000 K and 1 bar"]}}, "ground_state": {"method": "r²SCAN", "program": "our DFT code", "energy_above_hull_meV_per_atom": 0, "magnetic_order_without_4f_moments": "none"}, "notes_on_the_results": {"notes": ["Aligned by the mean electrostatic potential, HSE06's valence-band top lies 0.80 eV below r²SCAN's, and its conduction-band bottom 0.21 eV above r²SCAN's, whose gap is 4.61 eV with the supercell's settings. These values leave out spin–orbit coupling, which hardly changes the ground state's gap. The 4f electrons of Sm are held in the core, so any band edge, level or trapping that they would bring is left out. Unless it is said below, a deep level stays put while those edges move, so its depth changes by that edge's shift.", "The level (+1/−1) takes more than one electron at once, but there the charge 0 lies 0.10 eV higher with its electron self-trapped (and its self-interaction taken out), so near that a negative U isn't shown.", "At a charge of +1, it has 1 O at 1.01 Å. At a charge of −1, it has 1 Sm at 2.09 Å, 2 Sr at 2.15 to 2.35 Å and 3 O at 2.26 to 2.42 Å.", "The following capture's numbers are only for information, and aren't settled, since one of its two states is never stable. At a charge of 0 the defect can capture a hole from the valence-band top, which frees 4.27 eV. The atoms then move, by 2.5 amu^½ Å in mass-weighted distance, and give 1.61 eV to phonons, so the emission peaks at 2.66 eV. Of that relaxation, 0.35 eV is the correction for the cell's size, mostly for the ions' polarisation beyond it. The motion and its forces are only those within the cell. By the forces that set off that motion, the phonons' mean energy is 68 meV, and so the Huang–Rhys factor is 24. That makes the band 0.78 eV wide at half its height in the cold, and 0.84 eV at 300 K. The two states' parabolas cross 1.1 eV up, which is the classical barrier to capture without light. Any error in HSE06's gap passes into these energies. This capture is at the level (+1/0), 4.27 eV above the valence-band top and 1.36 eV below the conduction-band bottom. That isn't among the levels above, since the state at a charge of 0 misses being stable by 0.10 eV where it comes nearest. In that state the electron traps itself. 32% of its orbital is on one Sb, with 51% in all on five O nearby. The Sb's 6 bonds to O, of 1.96 to 2.14 Å, lengthen by between 0.03 and 0.29 Å.", "With the Fermi level at the valence-band top, the formation energy is 2.44 eV at a charge of 0. By these runs that charge is never stable.", "H₂ is taken as no richer than at 1000 K and 1 bar, and all else is at 0 K. Steam and hydrogen's other gaseous compounds are counted only as solids at 0 K, so in a crystal that hydrogen reduces easily the true formation energy is higher. With the Fermi level less than 1.83 eV above the valence-band top its energy is below zero, so it would form until it had pushed the Fermi level back.", "The remaining notes are on the crystal's structure and ground state.", "Learned potentials relaxed some other structures of this formula and put them higher, and DFT didn't calculate them, so one may still be lower."]}, "run_times": {"this_property": ["Our DFT code, r²SCAN single point (20 atoms, 36 k-points): 9 s on 4 vCPUs (Intel Xeon).", "Our DFT code, HSE06 single point with band energies (20 atoms, 24 k-points, bands at 3 k-points): 2.2 min on 16 vCPUs (Intel Xeon).", "Our DFT code, r²SCAN single point with band energies (20 atoms, 64 k-points, bands at 4 k-points): 31 s on 4 vCPUs (Intel Xeon).", "Our DFT code, r²SCAN DFPT Γ-point phonons, permittivity and Born charges with their ground state (20 atoms, 36 k-points, 144-point k-mesh for the field's response in a reduced basis): 7.5 min on 16 vCPUs (AMD EPYC).", "pydefect, finite-size charge corrections, 16 runs: 2 to 3 s each on 4 vCPUs, summing to 33 s.", "Its runs, timed or not, include those on the perfect crystal, and any on an element, but not those behind its hull of competing phases."]}}